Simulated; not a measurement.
{"material": "amorphous SiO₂/largely crystalline HfO₂ with an oxide layer of 50% Y and 50% Zr", "family": "dipole layers between amorphous silica and largely crystalline hafnia", "design": {"dopant": "Y", "codopant": "Zr", "share": 50}, "added_cations_1e14_per_cm2": {"Y": 3.63, "Zr": 3.63}, "method": "Learned potentials made this structure. NEP89 quenched the two films, and PET-MAD relaxed them, and then, with every mass set to 25 u, melted the middle of the stack at 5000 K, held it at 3200 K for 4.5 ps, cooled it to 1400 K in 9 ps and then to 100 K, and relaxed it. r²SCAN at 500 eV (PAW, Γ point, dipole correction) then relaxed it for up to 12 steps, towards 0.12 eV/Å. Atoms tagged 0 stayed where the potentials put them, and those tagged 2 moved as one body. The undoped stacks' and crystalline oxides' values were calculated beforehand in the DFT code, with the same PAW files. A threshold shift is the vacuum step of a blank, which is the same stack with a layer of HfO₂, less this stack's.", "check_against_measurements": "This method missed its check: for six elements, differences between mean shifts were 0.32 V off, where 0.25 was allowed and predicting no change gives 0.44. That supports a large change's direction, and not its size. The other quantities are unchecked. Measured with Y alone, in other stacks: −0.14 V for 0.1 nm of its oxide, and −0.22 V for 0.7 nm (Zheng et al., IEEE Transactions on Electron Devices, 2022). No measured shift was compared for Zr.", "limits": "There is no silicon channel, gate metal or fixed charge, and the layer was put at the interface by hand. The potentials have no explicit long-range electrostatics. PET-MAD's energies favour large dipoles more than r²SCAN's do, so it probably exaggerates differences between layers. The slab's free faces can set its gap. The melt's height is fixed by an assumed volume for each oxide, which the added thickness mostly repeats.", "note": "This is one small glass. Its step scatters from glass to glass by 0.6 to 1.2 V, depending on the layer, so only the mean of many is a prediction. A state's shares are as the DFT code divides it among the atoms, and another division would give other shares.", "zero_of_the_shifts": "The blank only adds HfO₂ to HfO₂, which should shift nothing, yet its vacuum step lies 0.26 ± 0.05 V from that of the stack with no layer, for an unknown cause. So the zero of these shifts is unsure by about that much, and those from the blank were mostly more negative than the measured ones.", "threshold_shift_of_all_cells_V": {"mean": -0.286, "standard_error": 0.068, "cells": 128, "mean_from_the_stack_with_no_layer": -0.021}, "r2SCAN": {"vacuum_step_hafnia_less_silica_eV": -1.869, "slab_gap_eV": 3.29, "highest_filled_state_shares": {"O": 0.96, "Si": 0.02, "Hf": 0.0, "Zr": 0.02, "Y": 0.0}, "lowest_empty_state_shares": {"O": 0.46, "Si": 0.0, "Hf": 0.53, "Zr": 0.01, "Y": 0.0}, "threshold_shift_V": 0.195, "largest_force_left_eV_per_angstrom": 0.102, "dopants": {"Y": {"effective_coordination_number": 5.44, "oxygen_bond_angstrom": 2.276, "share_of_its_oxygens_on_Si": 0.47, "share_of_its_oxygens_on_Hf": 0.47}, "Zr": {"effective_coordination_number": 4.8, "oxygen_bond_angstrom": 2.06, "share_of_its_oxygens_on_Si": 0.5, "share_of_its_oxygens_on_Hf": 0.4}}, "Si_O_Si_bridges": 40, "oxygens_on_one_Si": 16, "O_O_bonds": 0}, "structure_from_the_learned_potentials": {"cell_angstrom": [10.5, 10.5, 30.0], "elements": "O O O Si O O O Si Si Si O O O O Si O O O O O O O O O O Si Si O O O Si Si O Si O O Si O O O Si Si Si O Si O O Si O O O O O O O O Si O Si O O Si Si O Si O Si Si O Si O O O Hf O O Hf O O Hf O O O Hf O O Hf Hf Hf O O Hf Hf O O O Hf Hf O O O O O O O Hf O Hf Hf Hf O O O O O O O Hf O O Hf O O Hf O Hf O O O Hf Hf O Hf O O O O O O O O Hf Hf O O Zr O O O O O O O O O O Y Zr Y O Y Zr Zr O O Y", "tags": "1001110110101101100000101001101011100010000010100111001000101100001101112212211111121222211122112122221221111212122211112211211111112121122221211111111111111111111111", "positions_angstrom": [[6.653, 1.295, 12.11], [8.244, 7.063, 5.479], [1.873, 1.411, 7.299], [2.601, 5.206, 11.558], [5.802, 7.065, 15.768], [2.388, 6.326, 10.451], [1.326, 9.439, 7.568], [7.637, 5.371, 11.544], [9.837, 2.614, 9.962], [7.905, 9.722, 8.775], [3.778, 5.749, 12.518], [9.821, 8.393, 6.758], [1.474, 0.624, 12.015], [1.331, 5.205, 12.562], [4.308, 3.884, 6.688], [1.398, 9.795, 14.361], [3.159, 3.914, 10.734], [9.495, 9.501, 9.104], [7.973, 9.884, 5.564], [5.726, 4.216, 5.964], [7.394, 2.097, 5.832], [3.8, 10.243, 7.793], [8.499, 10.131, 12.525], [7.485, 3.846, 7.881], [7.468, 5.713, 9.934], [7.238, 3.66, 6.268], [0.405, 1.994, 7.048], [0.338, 2.994, 11.154], [7.686, 3.711, 11.85], [1.698, 5.361, 8.035], [3.034, 9.688, 14.095], [2.68, 9.256, 8.416], [5.663, 3.167, 10.346], [2.004, 9.681, 11.507], [8.746, 1.523, 10.52], [7.784, 0.582, 7.894], [1.443, 4.853, 6.504], [3.001, 4.612, 5.994], [0.767, 8.658, 11.741], [8.394, 4.509, 5.49], [8.338, 4.94, 8.739], [3.43, 1.327, 7.688], [1.965, 6.646, 8.974], [0.536, 7.417, 9.031], [5.089, 5.102, 13.2], [4.382, 4.26, 8.292], [9.318, 4.12, 9.678], [0.031, 8.687, 8.16], [7.431, 8.528, 7.736], [2.478, 9.678, 9.963], [3.222, 9.248, 12.53], [6.09, 9.042, 13.904], [0.649, 3.451, 6.411], [0.347, 5.81, 5.701], [7.176, 9.945, 10.194], [4.195, 2.248, 6.601], [9.213, 5.822, 6.016], [9.158, 5.789, 7.643], [6.316, 2.848, 11.769], [9.852, 1.128, 6.168], [3.758, 8.632, 15.101], [9.523, 4.33, 16.273], [8.248, 0.815, 6.34], [3.086, 7.684, 8.355], [8.273, 8.459, 6.321], [10.147, 2.132, 8.443], [5.408, 8.547, 15.272], [4.213, 3.364, 9.641], [3.798, 1.894, 9.16], [7.852, 0.435, 11.305], [6.029, 9.63, 16.338], [6.345, 5.817, 12.453], [9.337, 1.007, 22.245], [5.413, 9.844, 22.946], [2.57, 7.54, 18.758], [4.139, 2.701, 24.143], [5.612, 6.164, 22.633], [10.406, 7.694, 18.779], [9.716, 7.805, 21.731], [2.498, 4.293, 20.722], [9.224, 10.134, 15.184], [5.357, 9.55, 20.659], [0.472, 9.783, 17.215], [3.033, 7.727, 23.889], [0.01, 4.353, 17.637], [1.245, 4.377, 22.45], [5.506, 2.631, 22.603], [7.966, 0.964, 23.781], [0.575, 6.374, 22.433], [7.965, 7.924, 17.568], [8.735, 2.883, 16.428], [9.89, 0.902, 16.72], [2.792, 4.38, 23.752], [3.594, 9.682, 24.338], [9.157, 3.75, 21.889], [7.406, 6.868, 21.611], [0.174, 2.575, 22.71], [1.333, 9.245, 18.894], [6.212, 8.113, 23.435], [7.061, 5.952, 24.13], [3.999, 4.284, 22.107], [6.527, 4.35, 22.226], [8.461, 5.559, 16.413], [8.927, 9.486, 23.743], [1.338, 8.322, 22.98], [6.935, 2.271, 17.48], [5.302, 3.437, 12.906], [6.748, 9.522, 18.357], [6.221, 4.4, 19.828], [8.188, 7.586, 23.304], [10.454, 1.95, 18.425], [9.335, 2.634, 24.262], [5.075, 2.749, 20.476], [1.662, 2.71, 24.315], [1.763, 6.136, 24.194], [1.317, 0.718, 22.774], [0.274, 9.966, 20.31], [8.65, 7.347, 19.929], [8.033, 0.55, 17.534], [2.399, 4.48, 18.786], [10.424, 9.814, 22.181], [4.066, 7.754, 22.231], [1.06, 1.772, 15.987], [4.338, 0.828, 19.961], [6.35, 0.021, 24.521], [6.764, 6.292, 17.279], [7.958, 9.143, 19.881], [0.992, 2.851, 20.674], [5.012, 5.949, 20.483], [4.204, 7.89, 20.02], [1.778, 2.758, 17.668], [10.216, 5.453, 20.022], [8.099, 4.278, 23.628], [2.993, 1.644, 18.708], [6.63, 0.903, 22.216], [2.063, 6.198, 20.944], [7.783, 3.054, 19.359], [6.86, 2.717, 24.111], [9.491, 6.01, 23.64], [4.016, 0.905, 22.267], [4.218, 5.992, 24.152], [1.152, 6.095, 18.466], [2.892, 1.101, 23.914], [5.524, 7.824, 18.514], [9.896, 7.562, 14.274], [9.726, 3.496, 19.728], [5.969, 4.25, 17.829], [9.971, 2.245, 13.591], [3.476, 0.736, 14.351], [1.124, 6.537, 16.533], [9.037, 5.728, 12.193], [10.405, 4.528, 14.917], [5.742, 0.879, 18.542], [4.623, 4.973, 14.719], [3.068, 9.72, 19.806], [2.84, 3.751, 16.314], [9.839, 7.939, 16.347], [1.335, 1.566, 13.818], [4.245, 2.735, 14.969], [7.528, 5.83, 19.201], [7.182, 0.21, 14.526], [10.168, 9.14, 13.317], [10.131, 4.082, 12.745], [2.36, 3.215, 13.78], [6.195, 1.97, 15.665], [2.131, 5.251, 14.877]]}, "structure_after_r2SCAN": {"cell_angstrom": [10.5, 10.5, 30.0], "elements": "O O O Si O O O Si Si Si O O O O Si O O O O O O O O O O Si Si O O O Si Si O Si O O Si O O O Si Si Si O Si O O Si O O O O O O O O Si O Si O O Si Si O Si O Si Si O Si O O O Hf O O Hf O O Hf O O O Hf O O Hf Hf Hf O O Hf Hf O O O Hf Hf O O O O O O O Hf O Hf Hf Hf O O O O O O O Hf O O Hf O O Hf O Hf O O O Hf Hf O Hf O O O O O O O O Hf Hf O O Zr O O O O O O O O O O Y Zr Y O Y Zr Zr O O Y", "tags": "1001110110101101100000101001101011100010000010100111001000101100001101112212211111121222211122112122221221111212122211112211211111112121122221211111111111111111111111", "positions_angstrom": [[6.797, 1.291, 12.127], [8.244, 7.063, 5.479], [1.873, 1.411, 7.299], [2.776, 5.215, 11.544], [6.173, 7.003, 15.744], [2.422, 6.295, 10.438], [1.326, 9.439, 7.568], [7.819, 5.357, 11.548], [9.892, 2.626, 9.958], [7.905, 9.722, 8.775], [4.003, 5.78, 12.435], [9.821, 8.393, 6.758], [1.667, 0.57, 12.058], [1.572, 5.151, 12.617], [4.308, 3.884, 6.688], [1.696, 9.688, 14.356], [3.311, 3.908, 10.755], [9.495, 9.501, 9.104], [7.973, 9.884, 5.564], [5.726, 4.216, 5.964], [7.394, 2.097, 5.832], [3.8, 10.243, 7.793], [8.698, 10.123, 12.521], [7.485, 3.846, 7.881], [7.538, 5.733, 9.959], [7.238, 3.66, 6.268], [0.405, 1.994, 7.048], [0.445, 3.022, 11.102], [7.814, 3.695, 11.802], [1.698, 5.361, 8.035], [3.332, 9.623, 14.073], [2.68, 9.256, 8.416], [5.772, 3.088, 10.289], [2.208, 9.64, 11.525], [8.854, 1.503, 10.543], [7.784, 0.582, 7.894], [1.443, 4.853, 6.504], [3.001, 4.612, 5.994], [1.009, 8.58, 11.781], [8.394, 4.509, 5.49], [8.338, 4.94, 8.739], [3.43, 1.327, 7.688], [1.965, 6.646, 8.974], [0.536, 7.417, 9.031], [5.285, 5.12, 13.164], [4.382, 4.26, 8.292], [9.34, 4.112, 9.652], [0.031, 8.687, 8.16], [7.431, 8.528, 7.736], [2.551, 9.689, 9.959], [3.481, 9.222, 12.489], [6.425, 9.028, 13.913], [0.649, 3.451, 6.411], [0.347, 5.81, 5.701], [7.234, 9.944, 10.226], [4.195, 2.248, 6.601], [9.213, 5.822, 6.016], [9.158, 5.789, 7.643], [6.454, 2.825, 11.714], [9.852, 1.128, 6.168], [4.1, 8.57, 15.058], [9.883, 4.268, 16.291], [8.248, 0.815, 6.34], [3.086, 7.684, 8.355], [8.273, 8.459, 6.321], [10.147, 2.132, 8.443], [5.75, 8.488, 15.266], [4.302, 3.334, 9.628], [3.798, 1.894, 9.16], [7.976, 0.405, 11.326], [6.364, 9.544, 16.367], [6.577, 5.835, 12.504], [9.855, 0.928, 22.207], [5.932, 9.765, 22.908], [3.029, 7.45, 18.691], [4.658, 2.622, 24.105], [6.131, 6.085, 22.595], [10.869, 7.618, 18.746], [10.225, 7.734, 21.696], [3.005, 4.223, 20.682], [9.58, 10.113, 15.178], [5.83, 9.48, 20.54], [0.859, 9.72, 17.21], [3.551, 7.648, 23.852], [0.393, 4.29, 17.642], [1.763, 4.298, 22.412], [6.025, 2.552, 22.565], [8.485, 0.885, 23.743], [1.094, 6.294, 22.395], [8.376, 7.879, 17.564], [9.098, 2.823, 16.446], [10.256, 0.824, 16.75], [3.311, 4.301, 23.715], [4.112, 9.602, 24.3], [9.651, 3.658, 21.86], [7.918, 6.777, 21.585], [0.693, 2.496, 22.672], [1.795, 9.166, 18.847], [6.73, 8.033, 23.397], [7.58, 5.873, 24.092], [4.517, 4.205, 22.07], [7.045, 4.271, 22.188], [8.845, 5.509, 16.428], [9.445, 9.406, 23.706], [1.857, 8.243, 22.942], [7.305, 2.224, 17.465], [5.472, 3.457, 12.853], [7.138, 9.459, 18.4], [6.696, 4.34, 19.807], [8.706, 7.507, 23.267], [10.85, 1.883, 18.439], [9.854, 2.555, 24.225], [5.518, 2.675, 20.438], [2.18, 2.631, 24.277], [2.281, 6.056, 24.156], [1.835, 0.639, 22.737], [0.76, 9.883, 20.272], [9.125, 7.282, 19.898], [8.387, 0.484, 17.503], [2.828, 4.399, 18.754], [10.942, 9.735, 22.144], [4.585, 7.675, 22.194], [1.405, 1.702, 15.994], [4.749, 0.757, 19.93], [6.869, -0.058, 24.483], [7.147, 6.268, 17.271], [8.426, 9.069, 19.866], [1.488, 2.778, 20.635], [5.502, 5.879, 20.466], [4.625, 7.793, 19.996], [2.176, 2.672, 17.663], [10.742, 5.38, 20.05], [8.617, 4.199, 23.59], [3.399, 1.513, 18.648], [7.148, 0.824, 22.178], [2.626, 6.143, 20.941], [8.227, 2.986, 19.344], [7.379, 2.638, 24.073], [10.01, 5.931, 23.603], [4.535, 0.826, 22.229], [4.736, 5.913, 24.114], [1.597, 6.021, 18.414], [3.41, 1.021, 23.876], [5.954, 7.711, 18.498], [10.124, 7.524, 14.257], [10.168, 3.428, 19.72], [6.386, 4.205, 17.829], [10.252, 2.22, 13.6], [3.764, 0.67, 14.346], [1.508, 6.464, 16.493], [9.243, 5.668, 12.172], [10.735, 4.462, 14.928], [6.138, 0.826, 18.52], [4.818, 4.974, 14.678], [3.502, 9.614, 19.83], [3.194, 3.663, 16.295], [10.227, 7.879, 16.324], [1.606, 1.511, 13.852], [4.558, 2.677, 14.914], [8.004, 5.76, 19.179], [7.504, 0.18, 14.588], [10.392, 9.112, 13.312], [10.36, 4.053, 12.755], [2.659, 3.133, 13.766], [6.514, 1.94, 15.674], [2.44, 5.174, 14.847]]}, "run_times": ["melt and quench of 2 cells with the learned potential PET-MAD, 64 runs (166 atoms): 2,063 to 6,118 s each on 4 vCPUs (AMD EPYC, Intel Xeon).", "r²SCAN relaxation, 128 runs (166 atoms): 125 to 1,102 s each on 16 vCPUs (AMD EPYC, Intel Xeon).", "HSE06 single point, 4 runs (166 atoms): 423 to 1,475 s each on 16 vCPUs (AMD EPYC, Intel Xeon)."]}